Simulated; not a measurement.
{"formula": "Rb2LiCeI6", "space_group": "Fm-3m", "property": "relaxed structure and formation energy", "method": {"name": "r²SCAN+U (U = 1 eV on Ce)", "program": "dft", "known_error": "On oxides and halides of Ce and uranium in our tests, it missed measured formation enthalpies by 0.04 eV per atom on average."}, "notes": ["A learned potential took the relaxation's first steps, and DFT finished it. No distortion of lower symmetry was looked for, except any that an order of spins or orbitals brings, so the crystal may be unstable against one.", "The values with spin–orbit coupling rest on a further run, with no atom moved and the spins started along c. All the others leave it out.", "The hull is built from a list of measured and predicted phases of these elements, in the same method. Most of those were relaxed by a learned potential and then loosely by DFT, which in a few left the potential's cell as it was.", "The energies of the metals with a U, and of O₂, F₂ and Cl₂, each have a shift that is fitted to measured formation enthalpies.", "The formation energy is relative to bcc Rb, bcc Li, Ce's fitted energy and solid I₂.", "Our list of phases has no other structure of this formula, so none was compared.", "The relaxed crystal is itself among the listed phases, one from the Materials Project.", "The electrons with a U may settle in several states, and this is the lowest that a search found in this cell. The moment on Ce is the spin alone, without the orbital moment, which opposes the spin and is usually larger.", "The formation energy isn't corrected for spin–orbit coupling.", "In our tests on UO₂, CeO₂ and CeF₃, the gap in r²SCAN+U was about 1 to 3 eV too narrow (against the measured gaps in Chen and Kaltsoyannis, J. Phys. Chem. C 126, 11426, 2022; Lukens et al., Chemical Science, 2023; and Itoh et al., Journal of Luminescence, 2009).", "r²SCAN+U can choose the wrong magnetic order, or give one to a crystal that really has none."], "caution": "Some of these results are doubtful; see the notes after them.", "structure": {"cell": {"a": 12.137}, "sites": [["Rb", "8c", 0.25, 0.25, 0.25], ["Li", "4a", 0, 0, 0], ["Ce", "4b", 0.5, 0.5, 0.5], ["I", "24e", 0.2436, 0, 0]], "relaxed_in": "r²SCAN+U (U = 1 eV on Ce)", "before_relaxation": {"source": "a calculated one from the Materials Project", "space_group": "Fm-3m", "cell": {"a": 12.196}, "sites": [["Rb", "8c", 0.25, 0.25, 0.25], ["Li", "4a", 0, 0, 0], ["Ce", "4b", 0.5, 0.5, 0.5], ["I", "24e", 0.2442, 0, 0]]}}, "values": {"formation_energy_eV_per_atom": -1.638, "energy_above_hull_meV_per_atom": 52, "band_gap_eV": 2.08, "gap_is_direct": true, "least_direct_gap_eV": 2.08, "density_g_per_cm3": 4.01, "volume_Å3_per_atom": 44.69, "magnetic_order": "ferromagnetic", "kind_of_order_is_decided_in_this_method": false, "net_moment_μB_per_formula_unit": 1.0, "band_gap_with_spin_orbit_eV": 2.01, "dimensions_of_bonding": 3, "is_polar": false, "nearest_neighbours_Å": {"Li–I": 2.96, "Ce–I": 3.11, "Rb–I": 4.29}, "neighbours": {"Rb": "12 I at 4.29 Å [RbI₁₂ cuboctahedron]", "Li": "6 I at 2.96 Å [LiI₆ octahedron]", "Ce": "6 I at 3.11 Å [CeI₆ octahedron]", "I": "1 Li at 2.96 Å, 1 Ce at 3.11 Å and 4 Rb at 4.29 Å"}, "lowest_mixture_of_other_formulas": [{"formula": "Rb2CeI5", "space_group": "Pnma", "share_of_atoms": 0.8, "formation_energy_eV_per_atom": -1.766, "structure_is_from": "the Materials Project"}, {"formula": "LiI", "space_group": "P6_3mc", "share_of_atoms": 0.2, "formation_energy_eV_per_atom": -1.39, "structure_is_from": "the Materials Project"}], "energy_above_that_mixture_meV_per_atom": 52}, "notes_on_the_results": {"notes": ["Another state ties with parallel spins, which are shown by convention.", "Through its 6 I, Li shares corners with 6 Ce. Through its 6 I, Ce shares corners with 6 Li. That count leaves out Rb.", "The competing phase LiI in space group P6_3mc has its ions in tetrahedra, and isn't the usual form, which is rock salt.", "The magnetic order is undecided, since the lowest states are too close to rank with confidence. The spins lie 8.6 Å or more apart and hardly couple, so they would be paramagnetic at all but the lowest temperatures.", "Occupations of the f shells' natural orbitals, out of 1 for each spin, with U = 1 eV on Ce: Ce, majority 1.00, 0.04 × 3, 0.01 × 3 and minority 0.02 × 3, 0.01 × 3, 0.00.", "The band gap is direct, at L. Both edges of the gap belong to the majority spin. The valence bands are as high at W, to within 0.01 eV."]}, "run_times": {"relaxation_and_ground_state": ["The learned potential PET-MAD, first guess at the structure, which DFT may not use (10 atoms): 13 s on 4 vCPUs (Intel Xeon).", "r²SCAN+U single point, 9 runs: from 16 s (10 atoms, 16 k-points, spin-polarised, light settings) to 84 s (20 atoms, 16 k-points, spin-polarised, light settings) on 4 vCPUs (Intel Xeon), summing to 5.5 min.", "r²SCAN+U search for the lowest filling of the orbitals, 2 runs (10 atoms, 2×2×2 k-mesh, spin-polarised, light settings): 16 s each on 4 vCPUs (Intel Xeon).", "r²SCAN+U relaxation (10 atoms, 3×3×3 k-mesh, spin-polarised, 5 steps): 89 s on 4 vCPUs (Intel Xeon).", "r²SCAN+U relaxation, 3 runs (spin-polarised, 2 steps): from 24 s (10 atoms, 108 k-points) to 97 s (20 atoms, 54 k-points) on 16 vCPUs (Intel Xeon), summing to 2.5 min.", "r²SCAN+U single point with band energies, 2 runs (10 atoms, 108 k-points, spin-polarised): 23 s (bands at 23 k-points) and 27 s (bands at 24 k-points) on 16 vCPUs (Intel Xeon).", "r²SCAN+U single point with band energies (10 atoms, 16 k-points, bands at 13 k-points, spin-polarised): 37 s on 4 vCPUs (Intel Xeon).", "r²SCAN+U+SOC single point with band energies (10 atoms, 16 k-points, bands at 13 k-points): 82 s on 16 vCPUs (Intel Xeon).", "Together these used 1.8 vCPU-hours."]}}